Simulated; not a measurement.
{"formula": "La2Ir4SnSb3", "space_group": "P-4m2", "property": "optical response and colour of a metal", "method": {"name": "r²SCAN", "program": "dft", "known_error": "In our tests on 21 metals, its reflectance near 633 nm missed the measured one by 4 percentage points in the median, but by 19 to 28 in copper, TiN and AuAl₂, and in an earlier test by 38 in VN."}, "notes": ["The spectrum is that of independent particles, without local fields or spin–orbit coupling. The free electrons' damping isn't calculated, but taken as 0.1 eV. The transitions between bands are smeared by 0.1 eV, and their lifetimes, which would smooth peaks and dips, are left out.", "A reflectance is a flat surface's at normal incidence, and the colour is that of its mirror reflection in daylight. They and ε are means over polarisations. The film is free-standing and has that mean ε, and the sunlight is AM1.5G. The sphere is far smaller than the wavelength, and a value for a range is a mean over photon energy.", "r²SCAN misplaces the f levels of La, so the transitions from or to them are unreliable.", "The lowest plasmon is taken as the first energy at which ε₁ rises through zero with an ε₂ under 2, or under 5 if that zero is sharp. The strongest peak of energy loss can lie far higher. Over 8 eV ε₁ often grazes zero, so the plasmon can be many eV wide, and another zero could have counted. Its energy hasn't been tested against measurement."], "values": {"unscreened_plasma_energy_of_free_electrons_eV": 3.52, "least_unscreened_plasma_energy_over_polarisations_eV": 2.88, "polarisation_of_plasmon_and_onset": "across c", "lowest_plasmon_eV": 16.08, "interband_onset_eV": null, "reflectance_percent": {"450 nm": 41, "550 nm": 43, "633 nm": 43, "650 nm": 44}, "permittivity_at_633_nm": {"ε1": 4.3, "ε2": 14}, "interband_ε2": {"0.5 eV": 30, "0.75 eV": 19, "1 eV": 19, "1.25 eV": 24, "1.5 eV": 18, "2 eV": 14, "3 eV": 11, "5 eV": 8.0}, "colour_CIELAB": {"L*": 72, "a*": -2, "b*": 2, "C*": 2}, "sunlight_absorbed_by_an_opaque_piece_percent": 51, "daylight_through_a_10_nm_film_percent": 31, "width_of_hyperbolic_range_eV": 0.0, "absorption_of_a_small_sphere_in_water_um2_per_um3": {"400 to 700 nm": 16, "700 to 1350 nm": 6.8}, "mean_interband_ε2_from_800_to_2500_nm": 21}, "structure": {"cell": {"a": 4.475, "c": 10.852}, "sites": [["La", "2g", 0, 0.5, 0.2478], ["Ir", "1a", 0, 0, 0], ["Ir", "1b", 0.5, 0.5, 0], ["Ir", "2g", 0, 0.5, 0.6287], ["Sn", "1c", 0.5, 0.5, 0.5], ["Sb", "1d", 0, 0, 0.5], ["Sb", "2g", 0, 0.5, 0.8656]], "relaxed_in": "r²SCAN", "starting_structure": "a calculated one from the Alexandria database"}, "ground_state": {"method": "r²SCAN", "program": "dft", "energy_above_hull_meV_per_atom": 12, "magnetic_order": "none"}, "notes_on_the_results": {"notes": ["The free electrons' plasma energy is 3.52 eV (3.8 across c and 2.9 along c). The plasmon is given for light polarised across c, where the crystal conducts best. That polarisation's ε₁ first rises through zero at 0.95 eV, but with an ε₂ of 14 that is too damped to count as a plasmon. The lowest zero that is sharp, or has little loss, is the plasmon at 16.08 eV.", "Up to 8 eV, the mean ε₂ of the transitions between bands has a local peak of 25 at 1.2 eV. For light polarised across c, the ε₂ of the transitions between bands is already over 1 at 0.3 eV, the lowest energy that is looked at, so no onset is given. A clear window, in which it stays under 1 just above the plasmon, is looked for only where the plasmon lies under 5 eV.", "The absorption of a small sphere of it in water has no strong, clear peak between 0.5 and 5 eV, but rises to 47 μm² per μm³ by 5 eV. The sphere's plasmon needs ε₁ near −3.5 and a small ε₂.", "From 1.18 eV to 1.78 eV, ε₁ is negative for one polarisation and positive for another, and that is the widest of several such stretches. But to count as hyperbolic it has to be larger in size than ε₂ in both, and no such range is 0.05 eV wide. Within that stretch it comes nearest at 1.29 eV, where ε is 6.2 + 19i across c and −10 + 31i along c."]}, "run_times": {"this_property": ["r²SCAN single point with independent-particle optics (10 atoms, 294 k-points, 147-point k-mesh for the optics, 182 bands, k·p interpolation between the k-points): 2.3 min on 4 vCPUs (AMD EPYC)."]}}